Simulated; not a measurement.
{"series": "Core levels after adsorption of SiMe3(NMe2) on metals with adsorbed O", "what_changes": "the metal, with its usual cover of O", "about": "These values are gathered from the members' own records, and the series may have further members that aren't given here. A pair of members is compared in the methods that have both. The methods disagree on it if two put it in opposite orders, each by more than any stated margin, and it's otherwise too close to tell if one is within that margin. Signs are counted likewise. A percentage is null where the mean size is within the margin. Agreement between methods doesn't show that they're right.", "quantities": [{"quantity": "Si 2p3/2 binding energy from the Fermi level, in eV", "methods_and_checks": ["Plane-wave PAW DFT in VASP 6.6.1, as the difference of total energies with and without a core hole, corrected on a surface for the hole's periodic images. Each functional takes the same structure, which r²SCAN+rVV10 in our DFT code relaxed, mostly from a learned potential's proposal. Each element's binding energies are tied to one measured line, so the functionals' agreement on their size shows little, and it's their changes between members that test them. The runs have a frozen core, and on our test molecules r²SCAN's 2p shifts of Al, Si, P and S were on average 6 to 7% larger than all-electron PySCF's, by up to 0.6 eV, and some metals' were off by as large a share or more. A small shift whose initial- and final-state parts nearly cancel can be off by a larger one. A member with unlike atoms of an element gives the sort that its note names. Unless the quantity names an element, that atom can be of another element from one member to the next, as the one that binds comes first. Outside metals each face has its own zero, its vacuum level, so a change of binding energy between faces includes that of their potentials, and spectra wouldn't show it as it stands. Members can differ in their site and coverage, and their own records have the known errors."], "members": [{"member": "Ru(0001), with a quarter layer of O in hcp hollows (2×2)", "note": "2p3/2 of Si in SiMe3(NMe2), bonded to N and 3 C; its own record has a doubt; its sort is unchecked against measurements. With a hole in every cell the work function is under 2 eV, so the species probably draws too many electrons.", "r²SCAN": 100.66, "RPBE": 100.68, "PBEsol": 100.6}, {"member": "Ir(111), with a quarter layer of O in fcc hollows (2×2)", "note": "2p3/2 of Si in SiMe3(NMe2), bonded to N and 3 C; its own record has a doubt; its sort is unchecked against measurements. With a hole in every cell the work function is under 2 eV, so the species probably draws too many electrons.", "r²SCAN": 100.4, "RPBE": 100.48, "PBEsol": 100.4}], "agreement": {"margin": 0.1, "all methods": {"on_each_member's_sign": {"agree": 2, "disagree": 0}, "on_each_pair's_order": {"agree": 1, "disagree": 0}}, "RPBE against r²SCAN": {"on_each_member's_sign": {"agree": 2, "disagree": 0}, "on_each_pair's_order": {"agree": 1, "disagree": 0}, "mean_difference": 0.05, "mean_absolute_difference_as_percent_of_the_mean_size": 0.0, "mean_absolute_difference_in_changes_between_members_as_percent_of_their_mean_size": 23.1}, "PBEsol against r²SCAN": {"on_each_member's_sign": {"agree": 2, "disagree": 0}, "on_each_pair's_order": {"agree": 1, "disagree": 0}, "mean_difference": -0.03, "mean_absolute_difference_as_percent_of_the_mean_size": 0.0, "mean_absolute_difference_in_changes_between_members_as_percent_of_their_mean_size": 23.1}}}, {"quantity": "shift from free SiMe3(NMe2)'s Si bonded to N and 3 C, in eV", "methods_and_checks": ["Plane-wave PAW DFT in VASP 6.6.1, as the difference of total energies with and without a core hole, corrected on a surface for the hole's periodic images. Each functional takes the same structure, which r²SCAN+rVV10 in our DFT code relaxed, mostly from a learned potential's proposal. Each element's binding energies are tied to one measured line, so the functionals' agreement on their size shows little, and it's their changes between members that test them. The runs have a frozen core, and on our test molecules r²SCAN's 2p shifts of Al, Si, P and S were on average 6 to 7% larger than all-electron PySCF's, by up to 0.6 eV, and some metals' were off by as large a share or more. A small shift whose initial- and final-state parts nearly cancel can be off by a larger one. A member with unlike atoms of an element gives the sort that its note names. Unless the quantity names an element, that atom can be of another element from one member to the next, as the one that binds comes first. Outside metals each face has its own zero, its vacuum level, so a change of binding energy between faces includes that of their potentials, and spectra wouldn't show it as it stands. Members can differ in their site and coverage, and their own records have the known errors."], "members": [{"member": "Ru(0001), with a quarter layer of O in hcp hollows (2×2)", "note": "2p3/2 of Si in SiMe3(NMe2), bonded to N and 3 C; counted from free SiMe3(NMe2)'s Si bonded to N and 3 C; its own record has a doubt; its sort is unchecked against measurements. With a hole in every cell the work function is under 2 eV, so the species probably draws too many electrons.", "r²SCAN": 0.01, "RPBE": -0.09, "PBEsol": 0.04}, {"member": "Ir(111), with a quarter layer of O in fcc hollows (2×2)", "note": "2p3/2 of Si in SiMe3(NMe2), bonded to N and 3 C; counted from free SiMe3(NMe2)'s Si bonded to N and 3 C; its own record has a doubt; its sort is unchecked against measurements. With a hole in every cell the work function is under 2 eV, so the species probably draws too many electrons.", "r²SCAN": 0.26, "RPBE": 0.16, "PBEsol": 0.27}], "agreement": {"margin": 0.1, "all methods": {"on_each_member's_sign": {"agree": 1, "disagree": 0, "too_close_to_tell": 1}, "on_each_pair's_order": {"agree": 1, "disagree": 0}}, "RPBE against r²SCAN": {"on_each_member's_sign": {"agree": 1, "disagree": 0, "too_close_to_tell": 1}, "on_each_pair's_order": {"agree": 1, "disagree": 0}, "mean_difference": -0.1, "mean_absolute_difference_as_percent_of_the_mean_size": 74.1, "mean_absolute_difference_in_changes_between_members_as_percent_of_their_mean_size": 0.0}, "PBEsol against r²SCAN": {"on_each_member's_sign": {"agree": 1, "disagree": 0, "too_close_to_tell": 1}, "on_each_pair's_order": {"agree": 1, "disagree": 0}, "mean_difference": 0.02, "mean_absolute_difference_as_percent_of_the_mean_size": 14.8, "mean_absolute_difference_in_changes_between_members_as_percent_of_their_mean_size": 8.0}}}, {"quantity": "N 1s binding energy from the Fermi level, in eV", "methods_and_checks": ["Plane-wave PAW DFT in VASP 6.6.1, as the difference of total energies with and without a core hole, corrected on a surface for the hole's periodic images. Each functional takes the same structure, which r²SCAN+rVV10 in our DFT code relaxed, mostly from a learned potential's proposal. Each element's binding energies are tied to one measured line, so the functionals' agreement on their size shows little, and it's their changes between members that test them. The runs have a frozen core, and on our test molecules r²SCAN's 2p shifts of Al, Si, P and S were on average 6 to 7% larger than all-electron PySCF's, by up to 0.6 eV, and some metals' were off by as large a share or more. A small shift whose initial- and final-state parts nearly cancel can be off by a larger one. A member with unlike atoms of an element gives the sort that its note names. Unless the quantity names an element, that atom can be of another element from one member to the next, as the one that binds comes first. Outside metals each face has its own zero, its vacuum level, so a change of binding energy between faces includes that of their potentials, and spectra wouldn't show it as it stands. Members can differ in their site and coverage, and their own records have the known errors."], "members": [{"member": "Ru(0001), with a quarter layer of O in hcp hollows (2×2)", "note": "1s of N in SiMe3(NMe2), bonded to 2 C and Si; its sort is unchecked against measurements", "r²SCAN": 398.36, "RPBE": 398.41, "PBEsol": 398.47}, {"member": "Ir(111), with a quarter layer of O in fcc hollows (2×2)", "note": "1s of N in SiMe3(NMe2), bonded to 2 C and Si; its sort is unchecked against measurements", "r²SCAN": 398.09, "RPBE": 398.15, "PBEsol": 398.24}], "agreement": {"margin": 0.1, "all methods": {"on_each_member's_sign": {"agree": 2, "disagree": 0}, "on_each_pair's_order": {"agree": 1, "disagree": 0}}, "RPBE against r²SCAN": {"on_each_member's_sign": {"agree": 2, "disagree": 0}, "on_each_pair's_order": {"agree": 1, "disagree": 0}, "mean_difference": 0.055, "mean_absolute_difference_as_percent_of_the_mean_size": 0.0, "mean_absolute_difference_in_changes_between_members_as_percent_of_their_mean_size": 3.7}, "PBEsol against r²SCAN": {"on_each_member's_sign": {"agree": 2, "disagree": 0}, "on_each_pair's_order": {"agree": 1, "disagree": 0}, "mean_difference": 0.13, "mean_absolute_difference_as_percent_of_the_mean_size": 0.0, "mean_absolute_difference_in_changes_between_members_as_percent_of_their_mean_size": 14.8}}}, {"quantity": "shift from free SiMe3(NMe2)'s N bonded to 2 C and Si, in eV", "methods_and_checks": ["Plane-wave PAW DFT in VASP 6.6.1, as the difference of total energies with and without a core hole, corrected on a surface for the hole's periodic images. Each functional takes the same structure, which r²SCAN+rVV10 in our DFT code relaxed, mostly from a learned potential's proposal. Each element's binding energies are tied to one measured line, so the functionals' agreement on their size shows little, and it's their changes between members that test them. The runs have a frozen core, and on our test molecules r²SCAN's 2p shifts of Al, Si, P and S were on average 6 to 7% larger than all-electron PySCF's, by up to 0.6 eV, and some metals' were off by as large a share or more. A small shift whose initial- and final-state parts nearly cancel can be off by a larger one. A member with unlike atoms of an element gives the sort that its note names. Unless the quantity names an element, that atom can be of another element from one member to the next, as the one that binds comes first. Outside metals each face has its own zero, its vacuum level, so a change of binding energy between faces includes that of their potentials, and spectra wouldn't show it as it stands. Members can differ in their site and coverage, and their own records have the known errors."], "members": [{"member": "Ru(0001), with a quarter layer of O in hcp hollows (2×2)", "note": "1s of N in SiMe3(NMe2), bonded to 2 C and Si; counted from free SiMe3(NMe2)'s N bonded to 2 C and Si; its sort is unchecked against measurements", "r²SCAN": -0.16, "RPBE": -0.26, "PBEsol": -0.11}, {"member": "Ir(111), with a quarter layer of O in fcc hollows (2×2)", "note": "1s of N in SiMe3(NMe2), bonded to 2 C and Si; counted from free SiMe3(NMe2)'s N bonded to 2 C and Si; its sort is unchecked against measurements", "r²SCAN": 0.07, "RPBE": -0.07, "PBEsol": 0.09}], "agreement": {"margin": 0.1, "all methods": {"on_each_member's_sign": {"agree": 1, "disagree": 0, "too_close_to_tell": 1}, "on_each_pair's_order": {"agree": 1, "disagree": 0}}, "RPBE against r²SCAN": {"on_each_member's_sign": {"agree": 1, "disagree": 0, "too_close_to_tell": 1}, "on_each_pair's_order": {"agree": 1, "disagree": 0}, "mean_difference": -0.12, "mean_absolute_difference_as_percent_of_the_mean_size": 104.3, "mean_absolute_difference_in_changes_between_members_as_percent_of_their_mean_size": 17.4}, "PBEsol against r²SCAN": {"on_each_member's_sign": {"agree": 1, "disagree": 0, "too_close_to_tell": 1}, "on_each_pair's_order": {"agree": 1, "disagree": 0}, "mean_difference": 0.035, "mean_absolute_difference_as_percent_of_the_mean_size": 30.4, "mean_absolute_difference_in_changes_between_members_as_percent_of_their_mean_size": 13.0}}}, {"quantity": "C 1s binding energy from the Fermi level, in eV", "methods_and_checks": ["Plane-wave PAW DFT in VASP 6.6.1, as the difference of total energies with and without a core hole, corrected on a surface for the hole's periodic images. Each functional takes the same structure, which r²SCAN+rVV10 in our DFT code relaxed, mostly from a learned potential's proposal. Each element's binding energies are tied to one measured line, so the functionals' agreement on their size shows little, and it's their changes between members that test them. The runs have a frozen core, and on our test molecules r²SCAN's 2p shifts of Al, Si, P and S were on average 6 to 7% larger than all-electron PySCF's, by up to 0.6 eV, and some metals' were off by as large a share or more. A small shift whose initial- and final-state parts nearly cancel can be off by a larger one. A member with unlike atoms of an element gives the sort that its note names. Unless the quantity names an element, that atom can be of another element from one member to the next, as the one that binds comes first. Outside metals each face has its own zero, its vacuum level, so a change of binding energy between faces includes that of their potentials, and spectra wouldn't show it as it stands. Members can differ in their site and coverage, and their own records have the known errors."], "members": [{"member": "Ru(0001), with a quarter layer of O in hcp hollows (2×2)", "note": "1s of C in SiMe3(NMe2), bonded to 3 H and Si; the mean of 2 at 284.31 and 1 at 283.78 in r²SCAN; its own record has a doubt; its sort is unchecked against measurements. With a hole in every cell the work function is under 2 eV, so the species probably draws too many electrons.", "r²SCAN": 284.13, "RPBE": 284.22, "PBEsol": 284.13}, {"member": "Ir(111), with a quarter layer of O in fcc hollows (2×2)", "note": "1s of C in SiMe3(NMe2), bonded to 3 H and N; the mean of 1 at 285.29 and 1 at 284.71 in r²SCAN; its sort is unchecked against measurements", "r²SCAN": 285.0, "RPBE": 285.04, "PBEsol": 285.0}]}, {"quantity": "shift from free SiMe3(NMe2)'s C bonded to 3 H and Si, in eV", "methods_and_checks": ["Plane-wave PAW DFT in VASP 6.6.1, as the difference of total energies with and without a core hole, corrected on a surface for the hole's periodic images. Each functional takes the same structure, which r²SCAN+rVV10 in our DFT code relaxed, mostly from a learned potential's proposal. Each element's binding energies are tied to one measured line, so the functionals' agreement on their size shows little, and it's their changes between members that test them. The runs have a frozen core, and on our test molecules r²SCAN's 2p shifts of Al, Si, P and S were on average 6 to 7% larger than all-electron PySCF's, by up to 0.6 eV, and some metals' were off by as large a share or more. A small shift whose initial- and final-state parts nearly cancel can be off by a larger one. A member with unlike atoms of an element gives the sort that its note names. Unless the quantity names an element, that atom can be of another element from one member to the next, as the one that binds comes first. Outside metals each face has its own zero, its vacuum level, so a change of binding energy between faces includes that of their potentials, and spectra wouldn't show it as it stands. Members can differ in their site and coverage, and their own records have the known errors."], "members": [{"member": "Ru(0001), with a quarter layer of O in hcp hollows (2×2)", "note": "1s of C in SiMe3(NMe2), bonded to 3 H and Si; the mean of 2 at -0.14 and 1 at -0.71 in r²SCAN; counted from free SiMe3(NMe2)'s C bonded to 3 H and Si; its own record has a doubt; its sort is unchecked against measurements. With a hole in every cell the work function is under 2 eV, so the species probably draws too many electrons.", "r²SCAN": -0.33, "RPBE": -0.41, "PBEsol": -0.31}, {"member": "Ir(111), with a quarter layer of O in fcc hollows (2×2)", "note": "1s of C in SiMe3(NMe2), bonded to 3 H and Si; counted from free SiMe3(NMe2)'s C bonded to 3 H and Si; its sort is unchecked against measurements", "r²SCAN": -0.17, "RPBE": -0.25, "PBEsol": -0.15}], "agreement": {"margin": 0.1, "all methods": {"on_each_member's_sign": {"agree": 2, "disagree": 0}, "on_each_pair's_order": {"agree": 1, "disagree": 0}}, "RPBE against r²SCAN": {"on_each_member's_sign": {"agree": 2, "disagree": 0}, "on_each_pair's_order": {"agree": 1, "disagree": 0}, "mean_difference": -0.08, "mean_absolute_difference_as_percent_of_the_mean_size": 32.0, "mean_absolute_difference_in_changes_between_members_as_percent_of_their_mean_size": 0.0}, "PBEsol against r²SCAN": {"on_each_member's_sign": {"agree": 2, "disagree": 0}, "on_each_pair's_order": {"agree": 1, "disagree": 0}, "mean_difference": 0.02, "mean_absolute_difference_as_percent_of_the_mean_size": 8.0, "mean_absolute_difference_in_changes_between_members_as_percent_of_their_mean_size": 0.0}}}, {"quantity": "shift from free SiMe3(NMe2)'s C bonded to 3 H and N, in eV", "methods_and_checks": ["Plane-wave PAW DFT in VASP 6.6.1, as the difference of total energies with and without a core hole, corrected on a surface for the hole's periodic images. Each functional takes the same structure, which r²SCAN+rVV10 in our DFT code relaxed, mostly from a learned potential's proposal. Each element's binding energies are tied to one measured line, so the functionals' agreement on their size shows little, and it's their changes between members that test them. The runs have a frozen core, and on our test molecules r²SCAN's 2p shifts of Al, Si, P and S were on average 6 to 7% larger than all-electron PySCF's, by up to 0.6 eV, and some metals' were off by as large a share or more. A small shift whose initial- and final-state parts nearly cancel can be off by a larger one. A member with unlike atoms of an element gives the sort that its note names. Unless the quantity names an element, that atom can be of another element from one member to the next, as the one that binds comes first. Outside metals each face has its own zero, its vacuum level, so a change of binding energy between faces includes that of their potentials, and spectra wouldn't show it as it stands. Members can differ in their site and coverage, and their own records have the known errors."], "members": [{"member": "Ru(0001), with a quarter layer of O in hcp hollows (2×2)", "note": "1s of C in SiMe3(NMe2), bonded to 3 H and N; counted from free SiMe3(NMe2)'s C bonded to 3 H and N; its sort is unchecked against measurements", "r²SCAN": -0.73, "RPBE": -0.84, "PBEsol": -0.71}, {"member": "Ir(111), with a quarter layer of O in fcc hollows (2×2)", "note": "1s of C in SiMe3(NMe2), bonded to 3 H and N; the mean of 1 at -0.16 and 1 at -0.74 in r²SCAN; counted from free SiMe3(NMe2)'s C bonded to 3 H and N; its sort is unchecked against measurements", "r²SCAN": -0.45, "RPBE": -0.58, "PBEsol": -0.41}], "agreement": {"margin": 0.1, "all methods": {"on_each_member's_sign": {"agree": 2, "disagree": 0}, "on_each_pair's_order": {"agree": 1, "disagree": 0}}, "RPBE against r²SCAN": {"on_each_member's_sign": {"agree": 2, "disagree": 0}, "on_each_pair's_order": {"agree": 1, "disagree": 0}, "mean_difference": -0.12, "mean_absolute_difference_as_percent_of_the_mean_size": 20.3, "mean_absolute_difference_in_changes_between_members_as_percent_of_their_mean_size": 7.1}, "PBEsol against r²SCAN": {"on_each_member's_sign": {"agree": 2, "disagree": 0}, "on_each_pair's_order": {"agree": 1, "disagree": 0}, "mean_difference": 0.03, "mean_absolute_difference_as_percent_of_the_mean_size": 5.1, "mean_absolute_difference_in_changes_between_members_as_percent_of_their_mean_size": 7.1}}}, {"quantity": "shift from the substrate's own line, of a surface atom that the species has changed, in eV", "methods_and_checks": ["Plane-wave PAW DFT in VASP 6.6.1, as the difference of total energies with and without a core hole, corrected on a surface for the hole's periodic images. Each functional takes the same structure, which r²SCAN+rVV10 in our DFT code relaxed, mostly from a learned potential's proposal. Each element's binding energies are tied to one measured line, so the functionals' agreement on their size shows little, and it's their changes between members that test them. The runs have a frozen core, and on our test molecules r²SCAN's 2p shifts of Al, Si, P and S were on average 6 to 7% larger than all-electron PySCF's, by up to 0.6 eV, and some metals' were off by as large a share or more. A small shift whose initial- and final-state parts nearly cancel can be off by a larger one. A member with unlike atoms of an element gives the sort that its note names. Unless the quantity names an element, that atom can be of another element from one member to the next, as the one that binds comes first. Outside metals each face has its own zero, its vacuum level, so a change of binding energy between faces includes that of their potentials, and spectra wouldn't show it as it stands. Members can differ in their site and coverage, and their own records have the known errors."], "members": [{"member": "Ru(0001), with a quarter layer of O in hcp hollows (2×2)", "note": "3d5/2 of surface Ru bonded to H and 9 Ru; its sort is unchecked against measurements", "r²SCAN": -0.44, "RPBE": -0.42, "PBEsol": -0.38}, {"member": "Ir(111), with a quarter layer of O in fcc hollows (2×2)", "note": "4f7/2 of surface Ir bonded to H and 9 Ir; its sort is unchecked against measurements", "r²SCAN": -0.48, "RPBE": -0.48, "PBEsol": -0.46}], "agreement": {"margin": 0.1, "all methods": {"on_each_member's_sign": {"agree": 2, "disagree": 0}, "on_each_pair's_order": {"agree": 0, "disagree": 0, "too_close_to_tell": 1}}, "RPBE against r²SCAN": {"on_each_member's_sign": {"agree": 2, "disagree": 0}, "on_each_pair's_order": {"agree": 0, "disagree": 0, "too_close_to_tell": 1}, "mean_difference": 0.01, "mean_absolute_difference_as_percent_of_the_mean_size": 2.2, "mean_absolute_difference_in_changes_between_members_as_percent_of_their_mean_size": null}, "PBEsol against r²SCAN": {"on_each_member's_sign": {"agree": 2, "disagree": 0}, "on_each_pair's_order": {"agree": 0, "disagree": 0, "too_close_to_tell": 1}, "mean_difference": 0.04, "mean_absolute_difference_as_percent_of_the_mean_size": 8.7, "mean_absolute_difference_in_changes_between_members_as_percent_of_their_mean_size": null}}}]}